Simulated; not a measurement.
{"formula": "Cs3LaNp2Te6", "space_group": "C2/m", "property": "electric field gradients and quadrupole couplings", "method": {"name": "r²SCAN+rVV10", "program": "dft", "known_error": "In our tests on 74 crystals, none a known magnet or with a U, 83 quadrupole couplings lay typically 10% from the measured ones, but small ones can be far off, and in four salts with nearly degenerate d orbitals Fe's Mössbauer splittings were mostly 1.6 to 3 times too large."}, "notes": ["The gradients are for atoms at rest. Vzz is the tensor's principal value of largest size. A coupling is the size of eQVzz/h, for the isotope's tabulated quadrupole moment Q (Stone, IAEA, INDC(NDS)-0833, 2021). A site's number counts its element's sites in the structure's order.", "Spin–orbit coupling is left out, which can move the gradients at and beside Np and Te. In our tests it moved some heavy elements' by next to nothing, and Bi's in Bi₂Se₃ by over half.", "The remaining notes are on the crystal's structure and ground state.", "A partly filled 5f shell has several states in r²SCAN, and a calculation can end in one that is up to 0.1 eV per atom above the lowest, with another gap and another ranking of the magnetic orders.", "The ground state's moments on neptunium are the spins alone, without the orbital moments that spin–orbit coupling brings. The real moments on neptunium, and their order, may be quite different, or they may vanish.", "With moments on an open 5f shell, the gap in r²SCAN+rVV10 was typically one to two thirds of HSE06's in our tests, both without spin–orbit coupling, which may narrow them.", "With spin–orbit coupling a gap in r²SCAN+rVV10 is usually too narrow, so it needn't be nearer the real one than the gap without.", "r²SCAN+rVV10 can choose the wrong magnetic order, or give one to a crystal that really has none."], "caution": "Some of these results are doubtful; see the notes after them.", "values": {"sites": {"Cs1": {"Vzz_1e21_V_per_m2": -8.81, "asymmetry": 0.01, "isotope": "133Cs", "quadrupole_coupling_size_MHz": 0.731, "highest_NQR_line_MHz": 0.157}, "Cs2": {"Vzz_1e21_V_per_m2": -8.73, "asymmetry": 0.01, "isotope": "133Cs", "quadrupole_coupling_size_MHz": 0.724, "highest_NQR_line_MHz": 0.155}, "La": {"Vzz_1e21_V_per_m2": 2.35, "asymmetry": 0.17, "Vzz_axis": "at 58° to its shortest bond (to Te)", "isotope": "139La", "quadrupole_coupling_size_MHz": 11.7, "highest_NQR_line_MHz": 2.5}, "Np": {"Vzz_1e21_V_per_m2": null}, "Te1": {"Vzz_1e21_V_per_m2": -0.81, "asymmetry": 0.42}, "Te2": {"Vzz_1e21_V_per_m2": 1.09, "asymmetry": 0.9}}}, "structure": {"cell": {"a": 8.066, "b": 13.998, "c": 9.265, "beta": 106.98}, "sites": [["Cs", "2a", 0, 0, 0], ["Cs", "4g", 0, 0.3352, 0], ["La", "2d", 0, 0.5, 0.5], ["Np", "4h", 0, 0.1668, 0.5], ["Te", "4i", 0.2265, 0, 0.6958], ["Te", "8j", 0.2349, 0.3309, 0.6969]], "relaxed_in": "r²SCAN+rVV10", "starting_structure": "a calculated one from the Alexandria database"}, "ground_state": {"method": "r²SCAN+rVV10", "program": "dft", "energy_above_hull_meV_per_atom": 0, "magnetic_order": "antiferromagnetic"}, "notes_on_the_results": {"notes": ["In 10²¹ V/m², Vzz comes out as +4.54 (asymmetry 0.91) at Np. That isn't given as a value, since the f shell may be partly filled, and this calculation can't be relied on for which of its orbitals are filled.", "The gradients are those of the magnetic state, whose order, uneven filling of the orbitals or slight distortion can give a site a gradient or an asymmetry that the structure's symmetry forbids. Where it makes a site's atoms differ, the largest is given. Vzz runs from −0.72 to +1.09 at Te2. An NQR line leaves out the hyperfine field of that order, which would split it.", "Where the asymmetry is near 1, Vzz's sign and axis say little.", "The remaining notes are on the crystal's structure and ground state.", "In its magnetic order, a distortion strains the crystal by up to 0.2%, which is averaged out in the structure that is given.", "The ground state's band edges weren't searched for again with spin–orbit coupling, so its gap with that may be too wide."]}, "run_times": {"this_property": ["r²SCAN+rVV10 single point with electric field gradients (24 atoms, 48 k-points, spin-polarised): 2.8 min on 16 vCPUs (Intel Xeon)."]}}